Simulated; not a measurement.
{"formula": "TiCr3Ga2C2", "space_group": "P3m1", "property": "magnetocrystalline anisotropy and orbital moments", "method": {"name": "r²SCAN with spin–orbit coupling, in the projected form, by second variation, summed by tetrahedra", "program": "dft", "known_error": "On 20 ferromagnetic metals in our tests, given their measured structures and orders, it had the measured easy direction for 16 and the anisotropy constant within a factor of two for 10, but another order can reverse its sign. r²SCAN has no unique form for spins that can tilt. On 60 random magnets with small cells, in the DFT code but with smearing, older PAW data and coarser k-meshes, the spin–orbit part in its multicollinear form, which we trust less, differed from the projected form's by a median of 21%, and had the other sign for 6. In the projected form, second variation came within 10% of self-consistent runs for 56 of the 58 of those that had both."}, "notes": ["The anisotropy is for 0 K, and includes the dipolar energy. We haven't tested the orbital moments against measurements.", "The remaining notes are on the crystal's structure and ground state.", "r²SCAN puts the magnetic metals Cr, Fe and Co too low in energy beside many of their compounds, so one that has been made can seem unstable, most of all where that element is among its competing phases.", "r²SCAN can give a metal moments that are too large, or that the real one lacks, and can choose the wrong order."], "caution": "The crystal's structure or ground state is in some doubt; see the notes after the results.", "structure": {"cell": {"a": 2.993, "c": 12.697}, "sites": [["Ti", "1a", 0, 0, 0], ["Cr", "1a", 0, 0, 0.3378], ["Cr", "1b", "1/3", "2/3", 0.499], ["Cr", "1b", "1/3", "2/3", 0.8269], ["Ga", "1a", 0, 0, 0.6643], ["Ga", "1b", "1/3", "2/3", 0.1724], ["C", "1c", "2/3", "1/3", 0.418], ["C", "1c", "2/3", "1/3", 0.9046]], "relaxed_in": "r²SCAN", "starting_structure": "a calculated one from the Open Quantum Materials Database"}, "values": {"anisotropy_constant_MJ_per_m3": -0.079, "anisotropy_energy_meV_per_magnetic_atom": -0.016, "easy_plane_at_right_angles_to": "c", "direction_is_clear_of_the_k_point_error": true, "orbital_moments_μB": {"spins along c": {"Ti": -0.004, "Cr1": -0.012, "Cr2": -0.009, "Cr3": -0.01}, "spins along a": {"Ti": -0.005, "Cr1": -0.014, "Cr2": -0.013, "Cr3": -0.011}}}, "ground_state": {"method": "r²SCAN", "program": "dft", "energy_above_hull_meV_per_atom": 44, "magnetic_order": "antiferromagnetic", "kind_of_order_is_decided_in_this_method": false}, "notes_on_the_results": {"notes": ["In the calculated order, spins are opposed in all of the Cr1–Cr2 pairs at 2.68 Å and in none of the Cr1–Cr1 pairs at 2.99 Å. An element's sites are numbered as they come in the structure. The real crystal's pattern can be another.", "Spin–orbit coupling is added to the collinear state by second variation. In r²SCAN the spin moments within atomic spheres are Ti ±0.18, Cr1 ±1.99, Cr2 ±1.94, Cr3 ±1.70, Ga1 ±0.09, Ga2 ±0.04, C2 ±0.09 μB.", "The spins lie in the plane at right angles to c. Along c they cost 0.0161 meV per magnetic atom more, so K = −0.079 MJ/m³, to within about 0.005 from the k-points and how they are summed.", "In meV per magnetic atom, the energy along a less that along c is made of +0.057 from spin–orbit coupling in second variation with smearing, +0.002 from removing the smearing and −0.075 from the dipolar fields between the atoms (without a sample's shape). Half the change in each element's spin–orbit energy is Ti +0.004, Cr +0.055, Ga −0.002, C +0.000. That splits what two elements cause together equally between them, and would add up to the first part if second order were exact.", "Orbital moments are means over a site's atoms, projected on orthogonalised (Löwdin) atomic orbitals, in second variation, and positive where parallel to the atom's spin.", "The dipolar part is summed over the spin density of the run without spin–orbit coupling. It leaves out each atom's field on itself, taking an atom to be all the points that lie nearest to it. With touching spheres as the atoms, it would be −0.070 meV per magnetic atom, in place of −0.075.", "In its projected form, r²SCAN sees the spin density only along the direction that is being tested, so a tilt of the spins away from that direction has no exchange field.", "The finest k-mesh has 1,800 points. The directions' energies are summed on it by tetrahedra, which have no smearing but converge more slowly with the k-mesh. The density, the spin and orbital moments and the elements' shares have a Gaussian smearing of 0.1 eV. The PAW data and the cutoff, of 528 eV, are the defaults of the DFT code.", "The remaining notes are on the crystal's structure and ground state.", "The magnetic order is undecided, since the lowest states are too close to rank with confidence."]}, "run_times": {"this_property": ["r²SCAN single point (16 atoms, 225 k-points, spin-polarised): 81 s on 4 vCPUs (Intel Xeon).", "NumPy and SciPy, dipolar sum over the spin density: 18 s on 4 vCPUs (Intel Xeon).", "r²SCAN single point with force-theorem magnetic anisotropy, continued from the converged state (16 atoms, 225 k-points, 1,800-point k-mesh for the non-self-consistent bands, spin-polarised): 21 min on 4 vCPUs (Intel Xeon).", "Together these used 91 vCPU-minutes."]}}